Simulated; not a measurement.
{"formula": "La7GdO12", "space_group": "I2_12_12_1", "property": "electric field gradients and quadrupole couplings", "method": {"name": "r²SCAN", "program": "dft", "known_error": "In our tests on 74 crystals, none a known magnet or with a U, 83 quadrupole couplings lay typically 10% from the measured ones, but small ones can be far off, and in four salts with nearly degenerate d orbitals Fe's Mössbauer splittings were mostly 1.6 to 3 times too large."}, "notes": ["The gradients are for atoms at rest. Vzz is the tensor's principal value of largest size. A coupling is the size of eQVzz/h, for the isotope's tabulated quadrupole moment Q (Stone, IAEA, INDC(NDS)-0833, 2021). A site's number counts its element's sites in the structure's order.", "Spin–orbit coupling is left out, which can move the gradients at and beside Gd. In our tests it moved some heavy elements' by next to nothing, and Bi's in Bi₂Se₃ by over half.", "The gradient at Gd is less sure than the known error says: in our tests on three metals, Gd's was 0.4 to 1.6 times the measured one.", "The gradients are those of the magnetic state, whose order, uneven filling of the orbitals or slight distortion can give a site a gradient or an asymmetry that the structure's symmetry forbids. Where it makes a site's atoms differ, the largest is given. An NQR line leaves out the hyperfine field of that order, which would split it.", "The remaining notes are on the crystal's structure and ground state.", "The gap in r²SCAN is typically 20 to 30% too narrow, by our tests.", "r²SCAN can choose the wrong magnetic order, or give one to a crystal that really has none."], "caution": "Some of these results are doubtful; see the notes after them.", "structure": {"cell": {"a": 11.294, "b": 11.302, "c": 11.319}, "sites": [["La", "4a", 0.2208, 0, 0.25], ["La", "4a", 0.724, 0, 0.25], ["La", "4b", 0.25, 0.7783, 0], ["La", "4c", 0, 0.25, 0.2186], ["La", "4c", 0, 0.25, 0.7234], ["La", "8d", 0.0011, 0.0038, 0.9975], ["Gd", "4b", 0.25, 0.2811, 0], ["O", "8d", 0.1006, 0.1375, 0.3713], ["O", "8d", 0.108, 0.3556, 0.8741], ["O", "8d", 0.1284, 0.1019, 0.6405], ["O", "8d", 0.129, 0.3973, 0.1356], ["O", "8d", 0.1391, 0.3725, 0.6027], ["O", "8d", 0.1442, 0.1335, 0.0978]], "relaxed_in": "r²SCAN", "starting_structure": "a guess, made by putting other elements into another crystal's structure, and relaxing or resizing it with learned potentials"}, "values": {"sites": {"La1": {"Vzz_1e21_V_per_m2": -13.8, "asymmetry": 0.39, "Vzz_axis": "at 45° to its shortest bond (to O)", "isotope": "139La", "quadrupole_coupling_size_MHz": 68.9, "highest_NQR_line_MHz": 14.5}, "La2": {"Vzz_1e21_V_per_m2": -14.6, "asymmetry": 0.16, "Vzz_axis": "at 44° to its shortest bond (to O)", "isotope": "139La", "quadrupole_coupling_size_MHz": 72.7, "highest_NQR_line_MHz": 15.5}, "La3": {"Vzz_1e21_V_per_m2": -12.7, "asymmetry": 0.52, "Vzz_axis": "at 45° to its shortest bond (to O)", "isotope": "139La", "quadrupole_coupling_size_MHz": 63.2, "highest_NQR_line_MHz": 13.2}, "La4": {"Vzz_1e21_V_per_m2": -10.6, "asymmetry": 0.5, "Vzz_axis": "at 80° to its shortest bond (to O)", "isotope": "139La", "quadrupole_coupling_size_MHz": 52.8, "highest_NQR_line_MHz": 11.0}, "La5": {"Vzz_1e21_V_per_m2": -11.4, "asymmetry": 0.48, "Vzz_axis": "at 83° to its shortest bond (to O)", "isotope": "139La", "quadrupole_coupling_size_MHz": 56.8, "highest_NQR_line_MHz": 11.9}, "La6": {"Vzz_1e21_V_per_m2": 25.1, "asymmetry": 0.17, "Vzz_axis": "at 64° to its shortest bond (to O)", "isotope": "139La", "quadrupole_coupling_size_MHz": 125, "highest_NQR_line_MHz": 26.7}, "Gd": {"Vzz_1e21_V_per_m2": -9.1, "asymmetry": 0.12, "isotope": "155Gd", "quadrupole_coupling_size_MHz": 279, "highest_NQR_line_MHz": 140}, "O1": {"Vzz_1e21_V_per_m2": 1.1, "asymmetry": 0.71, "isotope": "17O", "quadrupole_coupling_size_MHz": 0.682, "highest_NQR_line_MHz": 0.189}, "O2": {"Vzz_1e21_V_per_m2": -1.11, "asymmetry": 1.0, "isotope": "17O", "quadrupole_coupling_size_MHz": 0.686, "highest_NQR_line_MHz": 0.182}, "O3": {"Vzz_1e21_V_per_m2": -1.07, "asymmetry": 0.35, "isotope": "17O", "quadrupole_coupling_size_MHz": 0.665, "highest_NQR_line_MHz": 0.195}, "O4": {"Vzz_1e21_V_per_m2": -1.27, "asymmetry": 0.21, "isotope": "17O", "quadrupole_coupling_size_MHz": 0.783, "highest_NQR_line_MHz": 0.233}, "O5": {"Vzz_1e21_V_per_m2": -0.92, "asymmetry": 0.9, "isotope": "17O", "quadrupole_coupling_size_MHz": 0.568, "highest_NQR_line_MHz": 0.153}, "O6": {"Vzz_1e21_V_per_m2": -1.14, "asymmetry": 0.63, "isotope": "17O", "quadrupole_coupling_size_MHz": 0.706, "highest_NQR_line_MHz": 0.198}}}, "ground_state": {"method": "r²SCAN", "program": "dft", "energy_above_hull_meV_per_atom": 8, "magnetic_order": "ferromagnetic", "kind_of_order_is_decided_in_this_method": false}, "notes_on_the_results": {"notes": ["Where the asymmetry is near 1, Vzz's sign and axis say little.", "The remaining notes are on the crystal's structure and ground state.", "The magnetic order is undecided, since the lowest states are too close to rank with confidence."]}, "run_times": {"this_property": ["r²SCAN single point with electric field gradients (40 atoms, 72 k-points, spin-polarised): 99 s on 16 vCPUs (AMD EPYC)."]}}